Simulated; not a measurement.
{"formula": "FeAsP", "space_group": "Pmn2_1", "property": "Raman spectrum", "method": {"name": "harmonic modes at Γ, from force constants, Born charges and Raman tensors by perturbation theory in r²SCAN, with Placzek's formula for a powder's areas at 532 nm and 300 K, off resonance", "program": "The DFT code, with our own scripts for the modes, their symmetries and their areas", "known_error": "In our tests on 40 insulators, half of 110 measured Raman lines were met within 1.4%, and nine in ten within 7%; the line of largest area was the one that is measured strongest in 8 of 10 crystals (whose spectra we took from memory), and no efficiency was set against a measured one."}, "notes": ["Strongest means of largest area. Widths aren't calculated, and a narrow line may stand taller.", "Only a few kinds of bond are examined in naming a mode's motion, so it may also stretch others.", "Stability away from Γ wasn't calculated.", "The remaining notes are on the crystal's structure and ground state.", "r²SCAN puts the magnetic metals Cr, Fe and Co too low in energy beside many of their compounds, so one that has been made can seem unstable, most of all where that element is among its competing phases."], "caution": "Some of these results are doubtful; see the notes after them.", "structure": {"cell": {"a": 2.797, "b": 5.095, "c": 5.797}, "sites": [["Fe", "2a", 0, 0.2327, 0], ["As", "2a", 0, 0.4207, 0.3725], ["P", "2a", 0, 0.0697, 0.6404]], "relaxed_in": "r²SCAN", "starting_structure": "a calculated one from the Alexandria database"}, "values": {"lines_allowed_by_symmetry": 15, "strongest_line_cm-1": 307, "strongest_line_percent_of_area": 37, "strongest_line_efficiency_1e-9_per_cm_per_sr": 4000, "total_efficiency_1e-9_per_cm_per_sr": 11000, "lines": [{"frequency_cm-1": 141, "symmetry": "A2", "area_percent_of_strongest": 6, "kinetic_energy_and_motion": "As 98%"}, {"frequency_cm-1": 190, "symmetry": "B1", "area_percent_of_strongest": 6, "kinetic_energy_and_motion": "As 53%, P 24%, Fe 23%"}, {"frequency_cm-1": 195, "symmetry": "A1", "area_percent_of_strongest": 14, "kinetic_energy_and_motion": "As 78%"}, {"frequency_cm-1": 229, "symmetry": "B2", "area_percent_of_strongest": "<1", "kinetic_energy_and_motion": "As 83%"}, {"frequency_cm-1": 235, "symmetry": "A2", "area_percent_of_strongest": 7, "kinetic_energy_and_motion": "P 56%, Fe 42%"}, {"frequency_cm-1": 266, "symmetry": "A2", "area_percent_of_strongest": 21, "kinetic_energy_and_motion": "Fe 57%, P 43%; stretches Fe–P"}, {"frequency_cm-1": 269, "symmetry": "A1", "area_percent_of_strongest": 44, "kinetic_energy_and_motion": "Fe 56%, As 40%; stretches Fe–As"}, {"frequency_cm-1": 292, "symmetry": "B2", "area_percent_of_strongest": "<1", "kinetic_energy_and_motion": "Fe 97%; stretches Fe–As and Fe–P"}, {"frequency_cm-1": 304, "symmetry": "B1", "area_percent_of_strongest": 8, "kinetic_energy_and_motion": "P 57%, Fe 42%; stretches Fe–P"}, {"frequency_cm-1": 307, "symmetry": "A1", "area_percent_of_strongest": 100, "kinetic_energy_and_motion": "Fe 57%, As 26%, P 18%; stretches Fe–As"}, {"frequency_cm-1": 310, "symmetry": "B2", "area_percent_of_strongest": 5, "kinetic_energy_and_motion": "As 53%, Fe 44%; stretches Fe–As"}, {"frequency_cm-1": 367, "symmetry": "A1", "area_percent_of_strongest": 46, "kinetic_energy_and_motion": "P 84%"}, {"frequency_cm-1": 410, "symmetry": "B2", "area_percent_of_strongest": 7, "kinetic_energy_and_motion": "P 86%"}, {"frequency_cm-1": 419, "symmetry": "A1", "area_percent_of_strongest": 2, "kinetic_energy_and_motion": "P 66%, Fe 34%; stretches Fe–P"}, {"frequency_cm-1": 445, "symmetry": "B2", "area_percent_of_strongest": 1, "kinetic_energy_and_motion": "P 82%, Fe 16%; stretches Fe–P"}], "optical_modes_by_where_symmetry_allows_them": {"Raman": "3A2", "Raman and infrared": "5A1 + 2B1 + 5B2"}, "mean_electronic_permittivity": 20.31}, "ground_state": {"method": "r²SCAN", "program": "dft", "energy_above_hull_meV_per_atom": 31, "magnetic_order": "none"}, "notes_on_the_results": {"notes": ["In the vibration at 307 cm⁻¹, with the largest move of an atom taken as 0.1 Å, the first-order changes of length include +0.02 to +0.09 Å for Fe–P (2.23 to 2.24 Å long), −0.12 to +0.02 Å for Fe–As (2.36 to 2.37 Å long) and +0.02 Å for As–P (2.37 Å long).", "With a least direct gap of only 0.79 eV in r²SCAN, the Raman strengths are rough, and in our test a gap of 1.2 eV gave ZnO the wrong strongest line. They grow fast as a gap narrows, so any error in the gap shows in them, and a laser of 2.33 eV that is near the real gap, or above it, gives other strengths, by resonance.", "Polar modes are given at their transverse frequencies, with only the Raman area that is scattered within about 15 cm⁻¹ of those. Their longitudinal and oblique waves scatter at other frequencies, up to 486 cm⁻¹, and are left out of the lines, the total and the shares.", "The remaining notes are on the crystal's structure and ground state.", "At its size, the gap in r²SCAN is typically 20 to 40% too narrow, by our tests, and can be under half the real one."]}, "run_times": {"this_property": ["r²SCAN DFPT Γ-point phonons, permittivity and Born charges with their ground state (6 atoms, 480 k-points, further k-points of its own for the field's response): 65 s on 16 vCPUs (Intel Xeon).", "r²SCAN DFPT Raman tensors and χ⁽²⁾ with their ground state (6 atoms, 160 k-points, 840-point k-mesh for the density and further k-points of its own for the field's response): 4.1 min on 16 vCPUs (Intel Xeon).", "Together these used 82 vCPU-minutes."]}}